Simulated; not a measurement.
{"formula": "Hf2SnC", "space_group": "R3m", "property": "Bader charges", "method": {"name": "r²SCAN, with Bader's analysis of the density", "program": "our DFT code", "known_error": "In our tests on over 100 crystals, our DFT code's and VASP's mean charges of an element differed by 0.01 e in the median, and by about 0.3 e at most, in perchlorates, where our DFT code's match a calculation with all the electrons."}, "notes": ["Sites are numbered by element in the order of the structure's list, and are given only where an element's atoms differ by 0.05 e or more.", "A Bader charge is not an oxidation state: in a salt it's usually smaller, and in an alloy it also counts how the atoms share the space.", "Our own script averages the atoms' charges, and gives any maximum of the density on a bond between two like atoms of a non-metal or metalloid to those atoms.", "Electrons between the atoms, as in an electride, count as an atom's unless the density has a maximum there.", "The values leave out spin–orbit coupling."], "caution": "The crystal's structure or ground state is in some doubt; see the notes after the results.", "values": {"mean_charges_e": {"Hf": 1.6, "Sn": -0.94, "C": -2.26}, "charges_of_unlike_sites_e": {"Hf1": 1.65, "Hf2": 1.54}, "mean_basin_volumes_Å3": {"Hf": 14.1, "Sn": 27.3, "C": 14.0}}, "structure": {"cell": {"a": 3.318, "c": 21.847}, "sites": [["Hf", "3a", 0, 0, 0], ["Hf", "3a", 0, 0, 0.2206], ["Sn", "3a", 0, 0, 0.4429], ["C", "3a", 0, 0, 0.6113]], "relaxed_in": "r²SCAN", "starting_structure": "a calculated one from the Alexandria database"}, "ground_state": {"method": "r²SCAN", "program": "our DFT code", "energy_above_hull_meV_per_atom": 18, "magnetic_order": "none"}, "notes_on_the_results": {"notes": ["The remaining notes are on the crystal's structure and ground state.", "The crystal lies 18 meV per atom above another structure of this formula, one from the Materials Project in space group P6_3/mmc."]}, "run_times": {"this_property": ["Our DFT code, r²SCAN single point with Bader charges (4 atoms, 3,200 k-points): 32 s on 4 vCPUs (AMD EPYC)."]}}